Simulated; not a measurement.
{"formula": "Ra2CaWO6", "space_group": "Fm-3m", "property": "spin–orbit splittings at the band edges", "method": {"name": "r²SCAN with spin–orbit coupling", "program": "dft", "known_error": "In our tests on 11 semiconductors with no atom heavier than tellurium, r²SCAN's split-off energies were typically 5% under the measured ones (in Carrier and Wei, arXiv:cond-mat/0403409), while its gaps are usually too narrow, and its spin splittings have had only one test against measurement (Sakano et al., arXiv:1205.3005)."}, "notes": ["The bands, and so the gap, were made self-consistent with spin–orbit coupling, with no atom moved.", "The crystal has an inversion, which with time reversal keeps every level twofold, so no band's spins are split.", "The remaining notes are on the crystal's structure and ground state.", "Nearly all the compounds of Ra from which the hull is built are copies of like elements' compounds, so a missing competing phase is likelier than usual.", "In a wide-gap oxide of Ti, V, Nb, Ta, Mo or W, the gap in r²SCAN is typically 0 to 15% below the measured edge of absorption, by our tests."], "structure": {"cell": {"a": 8.503}, "sites": [["Ra", "8c", 0.25, 0.25, 0.25], ["Ca", "4a", 0, 0, 0], ["W", "4b", 0.5, 0.5, 0.5], ["O", "24e", 0.2728, 0, 0]], "relaxed_in": "r²SCAN", "starting_structure": "a guess, made by putting other elements into another crystal's structure, with its cell estimated from like compounds, by learned potentials and a fit to DFT's volumes"}, "values": {"r²SCAN_gap_without_the_coupling_eV": 3.27, "r²SCAN_gap_with_the_coupling_eV": 3.26, "valence_top_at": "Γ", "conduction_bottom_at": "X", "valence_spin_splitting_meV": 0, "valence_spin_splitting_coefficient_α_eV_Å": 0, "conduction_spin_splitting_meV": 0, "conduction_spin_splitting_coefficient_α_eV_Å": 0}, "ground_state": {"method": "r²SCAN", "program": "dft", "energy_above_hull_meV_per_atom": 0, "magnetic_order": "none"}, "notes_on_the_results": {"notes": ["Without the coupling, the valence edge at Γ is a threefold level. With it, the second pair of levels there lies under 1 meV lower than the first, and the third 18 meV lower. The closest fit to one threefold level has a split-off energy of 18 meV. That doesn't count as a value, since without the coupling another level lies only 268 meV beyond it, and may be among those pairs.", "Without the coupling, the conduction edge isn't a threefold level that lies clear of the other bands, so it gets no split-off energy."]}, "run_times": {"this_property": ["r²SCAN+SOC single point with band energies (10 atoms, 4×4×4 k-mesh, with a search for the band edges over many further k-points): 46 s on 16 vCPUs (Intel Xeon)."]}}